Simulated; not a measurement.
{"film": "organosilicate glass (SiCOH) with CH₂ as a quarter of its bridges", "guest": "V", "method": "Plane-wave PAW DFT in our DFT code, at Γ, in fixed periodic cells with one added atom of the guest. Many starts were proposed by a learned potential, and r²SCAN found every structure here, with a cutoff of 330 eV, coarse grids and a held total spin. Energies are single points at those structures, with a free spin and the program's search for lower electronic states, in r²SCAN, r²SCAN+rVV10 and PBEsol at 570 eV, and in HSE06 and DD-PBE0 at 510 eV. (The cutoffs are smooth, and the program's warnings quote their upper ends, 10% higher.) Another method may prefer another site, spin or path than r²SCAN's. DD-PBE0 is PBE0 with 1/ε∞ of exact exchange, here 0.44. A full shell with a wide gap was tested for a magnetic state only in r²SCAN. There is no spin–orbit coupling, and no thermal or zero-point term. A cell's highest filled and lowest empty Kohn–Sham levels are given where they lie at the guest, shifted for its images, which can put them outside the gap.", "cells": "The film is modelled by 5 periodic cells, with no surface, which were chosen from 12 for a low energy and a wide gap. Each was built from chosen groups, with no dangling bond, by Wooten, Winer and Weaire's bond switching on our own rough springs, at a chosen 1.75 g/cm³, so its chemistry is assumed, and a deposited film has more defects. The learned potential PET-MAD-S 1.6 then relaxed each, with or without a brief anneal, and kept whichever of 50 or more local disturbances lowered it, and r²SCAN+rVV10 relaxed it to zero stress. This record uses 3 of them.", "check_against_measurements": "We found no measured energy of solution or charge level to check these against. Ten ions' bonds in silica, two silicate glasses and As₂Se₃ were a mean of 3.7% from those in X-ray absorption, and mostly too long, which missed our mark of 3%. The measured ions have compensating charges nearby, which these lack, and six are in a glass of another composition.", "known_errors": "Cells scatter by a median 0.14 eV, and in 10 trials another seed's first search moved the stablest energy by a mean of 0.15 eV (each about 6% of a typical one), and at worst by 0.65 eV. In cells four times as large, 9 energies at charge +1 moved by a mean of 0.02 eV (about 1%), 16 at +2 by 0.10 eV (2%), and 10 at higher charges by 0.25 eV (5%), and at worst by 0.53 eV. About a tenth of charged sites have a potential that is centred away from the guest, and can be further off. VASP's r²SCAN, at the same structures, differed from 21 energies of solution by a mean of 0.04 eV (1.5%). A search twice as hard found a site over 0.1 eV lower for 16 of 81 charges, and ended that much higher for 3. Real films have rarer and deeper sites, and other defects, than a few small cells do, and their density may differ.", "film_alone": {"atoms_in_a_cell": {"Si": 32, "C": 16, "O": 48, "H": 32}, "density_g_per_cm3": 1.85, "r²SCAN_permittivity_at_Γ_as_a_median_of_three_cells": {"static": 3.51, "optical": 2.25}, "gap_at_Γ_eV": {"r²SCAN": 5.6, "r²SCAN+rVV10": 5.43, "PBEsol": 5.04, "HSE06": 6.34, "DD-PBE0": 8.67}}, "definitions": "An energy of solution is that of moving one atom from its own crystal (bcc V, relaxed in each semilocal method on a dense mesh), or from the vacuum, to the lowest site found in a cell. Any electrons go to or from the middle of that method's gap. A real contact sets another Fermi level, and each eV higher adds the charge × 1 eV, so a negative energy needn't mean that the metal dissolves. A charge is the whole cell's, and needn't be the guest's oxidation state. Its images are corrected by Kumagai and Oba's scheme. Charges from 0 to +3 were tried. A learned potential relaxed over 100 starts in a cell, in its voids and its bonds, and at each charge r²SCAN relaxed the lowest few and some others. The guest replaces no atom, so a slow reaction with the film could end lower. A charge has values only if r²SCAN leaves no loose electron, hole or spin in the film in at least half of the cells, though the film's own bonds may take up or give a pair of electrons. A level under 0 or over the gap lies in a band. Two of the film's atoms count as bonded up to 0.33 Å over their covalent radii's sum, unless both are Si, Ge, B or P and they share two or more N, O or C neighbours. A bond is listed as broken or made only if their distance also changes by over 0.5 Å, and a metal's contacts with metals, Si or Ge aren't listed.", "stablest_charge_at_mid-gap": {"r²SCAN": "+1", "r²SCAN+rVV10": "+1", "PBEsol": "+1", "HSE06": "+1", "DD-PBE0": "+1"}, "its_mean_energy_of_solution_eV": {"from_its_crystal": {"r²SCAN": 2.4, "r²SCAN+rVV10": 2.29, "PBEsol": 3.4}, "from_the_free_atom": {"r²SCAN": -2.25, "r²SCAN+rVV10": -2.62, "PBEsol": -2.57, "HSE06": -2.1, "DD-PBE0": -2.27}}, "references'_moments_μB": {"the_free_atom": 5.0}, "mean_charge_levels_over_the_valence_edge_eV": {"r²SCAN": {"+3/+2": -1.29, "+2/+1": 2.01, "+1/0": 2.92}, "r²SCAN+rVV10": {"+3/+2": -1.28, "+2/+1": 2.02, "+1/0": 2.91}, "PBEsol": {"+3/+2": -0.94, "+2/+1": 1.69, "+1/0": 2.7}, "HSE06": {"+3/+2": -0.87, "+2/+1": 2.69, "+1/0": 3.59}, "DD-PBE0": {"+3/+2": 0.07, "+2/+1": 4.26, "+1/0": 4.93}}, "methods_agree_on": {"the_stablest_charge": true, "the_sign_from_its_crystal": true, "the_sign_from_the_free_atom": true}, "by_charge": {"0": {"mean_from_its_crystal_eV": {"r²SCAN": 2.52, "r²SCAN+rVV10": 2.49, "PBEsol": 3.59}, "mean_from_the_free_atom_eV": {"r²SCAN": -2.13, "r²SCAN+rVV10": -2.42, "PBEsol": -2.39, "HSE06": -1.68, "DD-PBE0": -1.68}, "r²SCAN_lowest_sites": {"cell 1": {"from_its_crystal_eV": 2.55, "film's_bonds_changed": {"broken": {"C–H": 1}}, "neighbours_Å": "H 1.71, C 2.21, O 2.27, O 2.28, O 2.43", "guest's_Bader_charge_e": 1.27, "cell's_moment_μB": 3.0, "guest's_Hirshfeld_moment_μB": 2.74, "highest_filled_level": {"over_the_film's_valence_edge_eV": 3.28, "share_on_the_guest": 0.82}, "lowest_empty_level": {"over_the_film's_valence_edge_eV": 5.38, "share_on_the_guest": 0.54}, "atoms_within_3.6_Å_of_the_guest_xyz": "H 0.44 1.37 0.92; C -2.20 0.05 -0.25; O 2.14 -0.74 0.22; O -0.33 1.22 -1.90; O 0.23 -2.12 1.15; H -2.54 0.48 0.70; Si -1.95 1.35 -1.47; H 1.77 -0.47 -2.15; Si 1.78 -2.27 0.64; Si -2.99 -1.55 -0.48; Si 0.99 1.69 -2.78; O -2.32 -2.66 0.58"}, "cell 2": {"from_its_crystal_eV": 2.59, "film's_bonds_changed": {"broken": {"C–H": 1}}, "neighbours_Å": "H 1.70, C 2.18, O 2.23, O 2.32, O 2.35", "guest's_Bader_charge_e": 1.3, "cell's_moment_μB": 3.0, "guest's_Hirshfeld_moment_μB": 2.69, "highest_filled_level": {"over_the_film's_valence_edge_eV": 2.95, "share_on_the_guest": 0.8}, "lowest_empty_level": {"over_the_film's_valence_edge_eV": 4.84, "share_on_the_guest": 0.77}, "atoms_within_3.6_Å_of_the_guest_xyz": "H -0.13 1.59 -0.61; C -1.72 -0.80 -1.07; O 1.23 0.98 1.59; O 2.12 -0.81 -0.48; O -0.51 -2.08 0.97; H -2.58 -0.17 -0.88; Si -1.59 -2.40 -0.28; Si 0.70 0.43 3.03; Si -1.20 -0.87 -2.79; O 2.56 1.80 -0.54; Si 2.06 2.28 0.94; Si 0.61 -2.50 2.07; O 0.85 -1.19 3.01; O 0.20 -1.78 -2.87; Si 3.27 0.37 -0.80; O -0.85 0.85 3.21; Si 2.50 -2.41 -0.23; O -0.77 0.58 -3.43"}, "cell 3": {"from_its_crystal_eV": 2.42, "film's_bonds_changed": {"broken": {"C–H": 1}}, "neighbours_Å": "H 1.73, O 2.18, O 2.20, C 2.22, O 2.39", "guest's_Bader_charge_e": 1.29, "cell's_moment_μB": 3.0, "guest's_Hirshfeld_moment_μB": 2.69, "highest_filled_level": {"over_the_film's_valence_edge_eV": 3.29, "share_on_the_guest": 0.84}, "lowest_empty_level": {"over_the_film's_valence_edge_eV": 5.42, "share_on_the_guest": 0.41}, "atoms_within_3.6_Å_of_the_guest_xyz": "H 0.85 -1.37 -0.63; O 0.43 -0.50 2.08; O -1.05 0.48 -1.87; C 1.66 1.35 0.60; O -0.96 1.94 1.02; Si 1.98 0.18 1.93; Si 0.53 2.72 0.87; H -2.86 -0.28 0.63; H 2.52 1.53 -0.05; O -1.03 -2.51 1.45; H 1.44 -0.91 -2.59; Si -0.73 -1.46 2.65; H 1.71 1.92 -1.93; C -3.18 0.58 0.04; Si -2.70 0.42 -1.72; Si -0.03 0.81 -3.19; Si -2.53 2.18 0.67; H 3.11 -1.36 0.48"}}}, "+1": {"mean_from_its_crystal_eV": {"r²SCAN": 2.4, "r²SCAN+rVV10": 2.29, "PBEsol": 3.4}, "mean_from_the_free_atom_eV": {"r²SCAN": -2.25, "r²SCAN+rVV10": -2.62, "PBEsol": -2.57, "HSE06": -2.1, "DD-PBE0": -2.27}, "r²SCAN_lowest_sites": {"cell 1": {"from_its_crystal_eV": 2.24, "charge_correction_in_that_eV": 0.45, "film's_bonds_changed": "none", "neighbours_Å": "O 2.22, O 2.27, O 2.28, O 2.30", "guest's_Bader_charge_e": 0.94, "cell's_moment_μB": 4.0, "guest's_Hirshfeld_moment_μB": 3.52, "highest_filled_level": {"over_the_film's_valence_edge_eV": 2.61, "share_on_the_guest": 0.86}, "atoms_within_3.6_Å_of_the_guest_xyz": "O -0.50 2.11 0.49; O -0.05 -2.25 -0.34; O -2.09 0.21 0.89; O 2.12 0.50 -0.74; Si -2.13 1.83 0.49; Si 1.32 -2.50 -1.20; Si -2.02 -0.57 2.37; O 1.31 -1.59 -2.54; O 2.56 -2.04 -0.28; Si 0.77 3.17 0.43; H -0.14 -2.04 2.60; C -1.17 -2.20 2.23; Si 3.30 -0.59 -0.25; Si 2.35 1.88 -1.69; O 1.32 3.00 -1.09; Si -0.84 -3.29 0.75; O -2.76 1.95 -1.00; O -1.24 0.50 3.32"}, "cell 2": {"from_its_crystal_eV": 2.64, "charge_correction_in_that_eV": 0.45, "film's_bonds_changed": {"broken": {"C–H": 1}}, "neighbours_Å": "H 1.66, O 2.01, C 2.02, O 2.14, O 2.21", "guest's_Bader_charge_e": 1.62, "cell's_moment_μB": 2.0, "guest's_Hirshfeld_moment_μB": 1.92, "highest_filled_level": {"over_the_film's_valence_edge_eV": 0.56, "share_on_the_guest": 0.77}, "lowest_empty_level": {"over_the_film's_valence_edge_eV": 2.49, "share_on_the_guest": 0.71}, "atoms_within_3.6_Å_of_the_guest_xyz": "H -0.72 -0.83 1.24; O -0.74 1.54 -1.06; C 1.62 -0.73 -0.97; O 0.68 1.79 0.96; O -0.88 -1.28 -1.57; H 2.04 0.17 -1.43; Si -0.15 2.79 -0.09; Si 0.64 -1.73 -2.15; Si -2.52 -1.20 -1.65; Si 2.96 -1.64 -0.14; Si -1.90 1.62 -2.33; O -2.84 0.37 -1.96; Si 2.10 2.06 1.92; O -3.17 -1.63 -0.25"}, "cell 3": {"from_its_crystal_eV": 2.32, "charge_correction_in_that_eV": 0.44, "film's_bonds_changed": "none", "neighbours_Å": "O 2.20, O 2.20, O 2.23, O 2.32", "guest's_Bader_charge_e": 0.94, "cell's_moment_μB": 4.0, "guest's_Hirshfeld_moment_μB": 3.52, "highest_filled_level": {"over_the_film's_valence_edge_eV": 2.5, "share_on_the_guest": 0.84}, "atoms_within_3.6_Å_of_the_guest_xyz": "O -1.11 1.31 -1.37; O -1.66 -0.46 1.37; O 1.28 0.57 -1.73; O 0.73 -0.50 2.15; Si -0.77 -0.10 2.70; Si 0.19 1.66 -2.35; O 0.89 -2.92 -1.45; Si -2.76 1.58 -1.38; O -0.93 1.46 3.03; Si -3.29 -0.48 1.03; Si 2.79 0.06 -2.26; H -0.45 -3.25 1.47"}}}, "+2": {"mean_from_its_crystal_eV": {"r²SCAN": 3.19, "r²SCAN+rVV10": 2.99, "PBEsol": 4.23}, "mean_from_the_free_atom_eV": {"r²SCAN": -1.46, "r²SCAN+rVV10": -1.92, "PBEsol": -1.75, "HSE06": -1.62, "DD-PBE0": -2.19}, "r²SCAN_lowest_sites": {"cell 1": {"from_its_crystal_eV": 3.13, "charge_correction_in_that_eV": 1.82, "film's_bonds_changed": "none", "neighbours_Å": "O 2.14, O 2.15, O 2.16, O 2.20, O 2.29", "guest's_Bader_charge_e": 1.55, "cell's_moment_μB": 3.0, "guest's_Hirshfeld_moment_μB": 2.74, "highest_filled_level": {"over_the_film's_valence_edge_eV": -0.73, "share_on_the_guest": 0.87}, "lowest_empty_level": {"over_the_film's_valence_edge_eV": 1.83, "share_on_the_guest": 0.82}, "atoms_within_3.6_Å_of_the_guest_xyz": "O 0.60 2.03 0.31; O 1.06 0.05 -1.86; O -0.16 0.54 2.08; O 2.02 -0.84 0.24; O -1.68 1.44 -0.59; Si -0.55 2.64 -0.73; Si 2.24 -1.06 -1.41; Si 0.74 1.95 1.97; O -0.88 -2.64 -1.07; O 0.09 2.50 -2.20; H -1.51 -2.50 1.67; Si 1.16 1.45 -2.85; Si -1.36 0.07 3.17; O 1.67 -2.52 -1.75; O -2.71 -0.06 2.30; Si 2.77 -1.66 1.49; O -3.55 -0.27 -0.14"}, "cell 2": {"from_its_crystal_eV": 3.69, "charge_correction_in_that_eV": 1.77, "film's_bonds_changed": "none", "neighbours_Å": "O 2.07, O 2.15, O 2.15, O 2.15, O 2.24", "guest's_Bader_charge_e": 1.54, "cell's_moment_μB": 3.0, "guest's_Hirshfeld_moment_μB": 2.68, "highest_filled_level": {"over_the_film's_valence_edge_eV": -0.78, "share_on_the_guest": 0.84}, "lowest_empty_level": {"over_the_film's_valence_edge_eV": 1.63, "share_on_the_guest": 0.83}, "atoms_within_3.6_Å_of_the_guest_xyz": "O -1.97 -0.50 -0.38; O 0.84 -0.60 -1.88; O -0.93 -0.37 1.91; O 0.51 2.09 0.02; O 2.23 0.26 -0.03; Si 2.20 -1.07 -1.04; Si -2.46 -0.36 1.22; H 1.85 0.69 2.09; O 1.73 -2.31 -0.13; Si 2.18 1.93 -0.09; H -2.01 1.94 -1.60; O -0.74 -3.12 -0.33; Si 0.12 -0.62 3.26; Si -0.10 -0.80 -3.26; Si -2.70 -1.31 -1.68; O -1.51 -1.39 -2.77; Si -0.55 3.42 -0.24; C 1.46 0.61 3.10; O -3.16 1.08 1.28; C -2.14 2.75 -0.88"}, "cell 3": {"from_its_crystal_eV": 2.74, "charge_correction_in_that_eV": 1.71, "film's_bonds_changed": "none", "neighbours_Å": "O 2.11, H 2.12, O 2.13, O 2.14, O 2.28, O 2.35", "guest's_Bader_charge_e": 1.54, "cell's_moment_μB": 3.0, "guest's_Hirshfeld_moment_μB": 2.68, "highest_filled_level": {"over_the_film's_valence_edge_eV": -0.59, "share_on_the_guest": 0.84}, "lowest_empty_level": {"over_the_film's_valence_edge_eV": 2.04, "share_on_the_guest": 0.79}, "atoms_within_3.6_Å_of_the_guest_xyz": "O -0.38 0.64 -1.97; H -1.29 1.30 1.07; O 1.05 -1.65 -0.85; O 1.02 -0.52 1.81; O -1.32 -1.84 -0.19; O 1.33 1.82 -0.65; C -1.46 0.84 2.07; Si 1.12 1.36 -2.26; Si -0.03 -2.83 -0.48; Si -0.26 -0.35 2.88; Si 2.65 -1.25 -1.20; O 3.13 -0.59 0.22; Si -1.94 0.85 -2.52; Si 2.69 -0.71 1.77; O -2.76 1.50 -1.28; C 2.42 0.04 -2.51; H -1.45 1.74 2.69"}}}, "+3": {"mean_from_its_crystal_eV": {"r²SCAN": 7.28, "r²SCAN+rVV10": 6.98, "PBEsol": 7.69}, "mean_from_the_free_atom_eV": {"r²SCAN": 2.63, "r²SCAN+rVV10": 2.07, "PBEsol": 1.71, "HSE06": 2.42, "DD-PBE0": 2.08}, "r²SCAN_lowest_sites": {"cell 1": {"from_its_crystal_eV": 6.98, "charge_correction_in_that_eV": 4.0, "film's_bonds_changed": "none", "neighbours_Å": "O 1.94, O 2.05, O 2.07, O 2.10, O 2.11, O 2.14", "guest's_Bader_charge_e": 1.97, "cell's_moment_μB": 2.0, "guest's_Hirshfeld_moment_μB": 1.82, "lowest_empty_level": {"over_the_film's_valence_edge_eV": -1.72, "share_on_the_guest": 0.8}, "atoms_within_3.6_Å_of_the_guest_xyz": "O 1.53 0.17 -1.19; O -0.91 1.44 -1.15; O 0.34 -0.32 2.01; O -2.06 -0.05 0.37; O 1.14 1.60 0.78; O -0.73 -1.99 -0.28; Si -2.11 -1.68 0.64; Si 2.17 1.68 -0.56; Si -2.50 1.30 -0.55; Si 1.00 1.21 2.43; O 1.63 -2.89 0.29; O -1.72 -1.88 2.17; Si -0.36 -1.54 2.98; Si 2.07 -0.49 -2.68; Si 0.22 -3.44 -0.28; Si -0.32 2.89 -1.95"}, "cell 2": {"from_its_crystal_eV": 7.89, "charge_correction_in_that_eV": 3.94, "film's_bonds_changed": "none", "neighbours_Å": "O 1.93, O 1.99, O 1.99, O 2.01, O 2.16", "guest's_Bader_charge_e": 1.93, "cell's_moment_μB": 2.0, "guest's_Hirshfeld_moment_μB": 1.85, "lowest_empty_level": {"over_the_film's_valence_edge_eV": -1.99, "share_on_the_guest": 0.77}, "atoms_within_3.6_Å_of_the_guest_xyz": "O 0.52 1.86 0.06; O -0.71 -0.53 1.78; O 0.70 -0.81 -1.68; O -1.85 -0.69 -0.37; O 2.16 0.05 0.05; Si 2.16 -1.31 -0.94; Si -2.35 -0.60 1.23; Si 2.24 1.73 -0.02; O 1.73 -2.54 -0.01; H -1.99 1.76 -1.58; H 2.12 0.45 2.23; Si -0.57 3.27 -0.19; Si -0.12 -1.05 -3.20; Si 0.27 -0.83 3.28; C -2.13 2.55 -0.83; O -3.08 0.81 1.31; O -0.74 -3.37 -0.21; Si -2.67 -1.56 -1.65; O -1.51 -1.68 -2.77"}, "cell 3": {"from_its_crystal_eV": 6.97, "charge_correction_in_that_eV": 3.83, "film's_bonds_changed": "none", "neighbours_Å": "O 1.99, O 1.99, O 2.02, H 2.09, O 2.10, O 2.31", "guest's_Bader_charge_e": 1.94, "cell's_moment_μB": 2.0, "guest's_Hirshfeld_moment_μB": 1.88, "lowest_empty_level": {"over_the_film's_valence_edge_eV": -2.35, "share_on_the_guest": 0.78}, "atoms_within_3.6_Å_of_the_guest_xyz": "O -0.44 0.70 -1.80; O 0.96 -0.35 1.71; O 1.04 -1.56 -0.76; H -1.42 1.23 0.91; O -1.28 -1.66 -0.13; O 1.29 1.82 -0.57; C -1.48 0.94 1.99; Si -0.05 -2.77 -0.43; Si 1.08 1.42 -2.21; Si -0.31 -0.21 2.87; Si 2.66 -1.18 -1.19; O 3.14 -0.49 0.21; Si 2.68 -0.61 1.76; Si -2.03 0.92 -2.45; H -1.39 1.93 2.45; C 2.35 0.09 -2.50; O -2.85 1.56 -1.21; O -0.97 -1.65 3.00"}}}}, "run_times": ["the guest's starting places, by geometry alone, 3 runs: 12 to 15 s each on 4 vCPUs (AMD EPYC 9755).", "relaxations with a learned potential, and not DFT, 24 runs (129 atoms): 5 to 32 s each on one shared H100.", "relaxations at each charge, in r²SCAN at the searches' cutoff, in our DFT code, 3 runs (129 atoms): 224 to 276 s each on one H100.", "single points in r²SCAN, then r²SCAN+rVV10, then PBEsol, with the search for lower states, in our DFT code, 15 runs (128 to 129 atoms): 62 to 720 s each on 8 vCPUs (AMD EPYC, AMD EPYC 9755).", "single points in HSE06, then DD-PBE0, with the search for lower states, in our DFT code, 3 runs (128 atoms): 14 to 16 s each on one H200.", "single points in HSE06, then DD-PBE0, with the search for lower states, in our DFT code, 12 runs (129 atoms): 33 to 45 s each on one H100.", "relaxations of the film with the guest taken out, in r²SCAN at the searches' cutoff, in our DFT code, 3 runs (128 atoms): 309 to 313 s each on 4 vCPUs (AMD EPYC 9755).", "the free atom in r²SCAN, in our DFT code (1 atoms): 92 s on 8 vCPUs (AMD EPYC).", "the free atom in r²SCAN+rVV10, in our DFT code (1 atoms): 97 s on 8 vCPUs (AMD EPYC).", "the free atom in PBEsol, in our DFT code (1 atoms): 85 s on 8 vCPUs (AMD EPYC).", "the free atom in HSE06, in our DFT code (1 atoms): 114 s on 8 vCPUs (AMD EPYC).", "the free atom in DD-PBE0, in our DFT code (1 atoms): 561 s on 8 vCPUs (AMD EPYC 9755).", "the guest's own crystal, relaxed in r²SCAN, in our DFT code (1 atoms): 15 s on 8 vCPUs (AMD EPYC).", "the guest's own crystal, relaxed in r²SCAN+rVV10, in our DFT code (1 atoms): 14 s on 8 vCPUs (AMD EPYC).", "the guest's own crystal, relaxed in PBEsol, in our DFT code (1 atoms): 9 s on 8 vCPUs (AMD EPYC)."]}